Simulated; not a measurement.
{"series": "dissociative adsorption, as the site's atoms change (reaction: SnH₄(g) → SnH₃* + H*; crystal: Si; face: (001)-2×1; cover of the other sites: none; site: the two atoms of one dimer)", "what_changes": "the site's atoms", "about": "These values are gathered from the members' own records, and the series may have further members that aren't given here. A pair of members is compared in the methods that have both. The methods disagree on it if two put it in opposite orders, each by more than any stated margin, and it's otherwise too close to tell if one is within that margin. Signs are counted likewise. A percentage is null where the mean size is within the margin. Agreement between methods doesn't show that they're right.", "quantities": [{"quantity": "the barrier from the lowest earlier minimum on the surface to the saddle, in eV", "methods_and_checks": ["Plane-wave PAW DFT on slabs in the DFT code, with no zero-point terms. A learned potential proposed the structures, r²SCAN+rVV10 converged them, and any other method is a single point on those. This sort of step missed our check against measurements. Against 3 measured activation energies of hydrides' and HCl's sticking on Si(001) and Ge(001), with zero-point terms added and the lowest of our mechanisms for each, r²SCAN+rVV10 was off by 0.33 eV on average (98% of their mean size), and too low in each. On the same structures the error was 0.26 eV (77%) in HSE06-D3(BJ), 0.21 eV (62%) in rev-vdW-DF2, 0.19 eV (57%) in RPBE. An apparent activation energy of sticking is only a rough measure of the saddle's energy from the gas. RPBE has no dispersion term, so can put a state that dispersion binds, as it does a large adsorbed molecule, far too high. The methods' agreement is therefore also counted without it."], "members": [{"member": "at the two atoms of one dimer (bare Ge and bare Ge)", "r²SCAN+rVV10": 0.24, "HSE06-D3(BJ)": 0.33, "rev-vdW-DF2": 0.35, "RPBE": 0.23}, {"member": "at the two atoms of one dimer (bare Si and bare Ge)", "note": "Its own record lists a doubt.", "r²SCAN+rVV10": 0.05, "HSE06-D3(BJ)": 0.08, "rev-vdW-DF2": 0.09, "RPBE": 0.1}, {"member": "at the two atoms of one dimer (bare Si and bare Si)", "note": "Its own record lists a doubt.", "r²SCAN+rVV10": 0.05, "HSE06-D3(BJ)": 0.1, "rev-vdW-DF2": 0.1, "RPBE": 0.03}], "agreement": {"margin": 0.03, "all methods but RPBE": {"on_each_member's_sign": {"agree": 3, "disagree": 0}, "on_each_pair's_order": {"agree": 2, "disagree": 0, "too_close_to_tell": 1}}, "all methods": {"on_each_member's_sign": {"agree": 2, "disagree": 0, "too_close_to_tell": 1}, "on_each_pair's_order": {"agree": 2, "disagree": 0, "too_close_to_tell": 1}}, "HSE06-D3(BJ) against r²SCAN+rVV10": {"on_each_member's_sign": {"agree": 3, "disagree": 0}, "on_each_pair's_order": {"agree": 2, "disagree": 0, "too_close_to_tell": 1}, "mean_difference": 0.0567, "mean_absolute_difference_as_percent_of_the_mean_size": 50.0, "mean_absolute_difference_in_changes_between_members_as_percent_of_their_mean_size": 31.6}, "rev-vdW-DF2 against r²SCAN+rVV10": {"on_each_member's_sign": {"agree": 3, "disagree": 0}, "on_each_pair's_order": {"agree": 2, "disagree": 0, "too_close_to_tell": 1}, "mean_difference": 0.0667, "mean_absolute_difference_as_percent_of_the_mean_size": 58.8, "mean_absolute_difference_in_changes_between_members_as_percent_of_their_mean_size": 36.8}, "RPBE against r²SCAN+rVV10": {"on_each_member's_sign": {"agree": 2, "disagree": 0, "too_close_to_tell": 1}, "on_each_pair's_order": {"agree": 2, "disagree": 0, "too_close_to_tell": 1}, "mean_difference": 0.00667, "mean_absolute_difference_as_percent_of_the_mean_size": 23.5, "mean_absolute_difference_in_changes_between_members_as_percent_of_their_mean_size": 36.8}}}, {"quantity": "the largest rise on the whole way from the reactants to the products, any desorption included, in eV", "methods_and_checks": ["Plane-wave PAW DFT on slabs in the DFT code, with no zero-point terms. A learned potential proposed the structures, r²SCAN+rVV10 converged them, and any other method is a single point on those. This sort of step missed our check against measurements. Against 3 measured activation energies of hydrides' and HCl's sticking on Si(001) and Ge(001), with zero-point terms added and the lowest of our mechanisms for each, r²SCAN+rVV10 was off by 0.33 eV on average (98% of their mean size), and too low in each. On the same structures the error was 0.26 eV (77%) in HSE06-D3(BJ), 0.21 eV (62%) in rev-vdW-DF2, 0.19 eV (57%) in RPBE. An apparent activation energy of sticking is only a rough measure of the saddle's energy from the gas. RPBE has no dispersion term, so can put a state that dispersion binds, as it does a large adsorbed molecule, far too high. The methods' agreement is therefore also counted without it."], "members": [{"member": "at the two atoms of one dimer (bare Ge and bare Ge)", "r²SCAN+rVV10": 0.24, "HSE06-D3(BJ)": 0.33, "rev-vdW-DF2": 0.35, "RPBE": 0.23}, {"member": "at the two atoms of one dimer (bare Si and bare Ge)", "note": "Its own record lists a doubt.", "r²SCAN+rVV10": 0.05, "HSE06-D3(BJ)": 0.08, "rev-vdW-DF2": 0.09, "RPBE": 0.1}, {"member": "at the two atoms of one dimer (bare Si and bare Si)", "note": "Its own record lists a doubt.", "r²SCAN+rVV10": 0.05, "HSE06-D3(BJ)": 0.1, "rev-vdW-DF2": 0.1, "RPBE": 0.03}], "agreement": {"margin": 0.03, "all methods but RPBE": {"on_each_member's_sign": {"agree": 3, "disagree": 0}, "on_each_pair's_order": {"agree": 2, "disagree": 0, "too_close_to_tell": 1}}, "all methods": {"on_each_member's_sign": {"agree": 2, "disagree": 0, "too_close_to_tell": 1}, "on_each_pair's_order": {"agree": 2, "disagree": 0, "too_close_to_tell": 1}}, "HSE06-D3(BJ) against r²SCAN+rVV10": {"on_each_member's_sign": {"agree": 3, "disagree": 0}, "on_each_pair's_order": {"agree": 2, "disagree": 0, "too_close_to_tell": 1}, "mean_difference": 0.0567, "mean_absolute_difference_as_percent_of_the_mean_size": 50.0, "mean_absolute_difference_in_changes_between_members_as_percent_of_their_mean_size": 31.6}, "rev-vdW-DF2 against r²SCAN+rVV10": {"on_each_member's_sign": {"agree": 3, "disagree": 0}, "on_each_pair's_order": {"agree": 2, "disagree": 0, "too_close_to_tell": 1}, "mean_difference": 0.0667, "mean_absolute_difference_as_percent_of_the_mean_size": 58.8, "mean_absolute_difference_in_changes_between_members_as_percent_of_their_mean_size": 36.8}, "RPBE against r²SCAN+rVV10": {"on_each_member's_sign": {"agree": 2, "disagree": 0, "too_close_to_tell": 1}, "on_each_pair's_order": {"agree": 2, "disagree": 0, "too_close_to_tell": 1}, "mean_difference": 0.00667, "mean_absolute_difference_as_percent_of_the_mean_size": 23.5, "mean_absolute_difference_in_changes_between_members_as_percent_of_their_mean_size": 36.8}}}, {"quantity": "the saddle's energy from the gas, in eV", "methods_and_checks": ["Plane-wave PAW DFT on slabs in the DFT code, with no zero-point terms. A learned potential proposed the structures, r²SCAN+rVV10 converged them, and any other method is a single point on those. This sort of step missed our check against measurements. Against 3 measured activation energies of hydrides' and HCl's sticking on Si(001) and Ge(001), with zero-point terms added and the lowest of our mechanisms for each, r²SCAN+rVV10 was off by 0.33 eV on average (98% of their mean size), and too low in each. On the same structures the error was 0.26 eV (77%) in HSE06-D3(BJ), 0.21 eV (62%) in rev-vdW-DF2, 0.19 eV (57%) in RPBE. An apparent activation energy of sticking is only a rough measure of the saddle's energy from the gas. RPBE has no dispersion term, so can put a state that dispersion binds, as it does a large adsorbed molecule, far too high. The methods' agreement is therefore also counted without it."], "members": [{"member": "at the two atoms of one dimer (bare Ge and bare Ge)", "r²SCAN+rVV10": -0.46, "HSE06-D3(BJ)": -0.51, "rev-vdW-DF2": -0.29, "RPBE": 0.13}, {"member": "at the two atoms of one dimer (bare Si and bare Ge)", "note": "Its own record lists a doubt.", "r²SCAN+rVV10": -0.69, "HSE06-D3(BJ)": -0.75, "rev-vdW-DF2": -0.53, "RPBE": -0.13}, {"member": "at the two atoms of one dimer (bare Si and bare Si)", "note": "Its own record lists a doubt.", "r²SCAN+rVV10": -0.69, "HSE06-D3(BJ)": -0.79, "rev-vdW-DF2": -0.57, "RPBE": -0.18}], "agreement": {"margin": 0.03, "all methods but RPBE": {"on_each_member's_sign": {"agree": 3, "disagree": 0}, "on_each_pair's_order": {"agree": 2, "disagree": 0, "too_close_to_tell": 1}}, "all methods": {"on_each_member's_sign": {"agree": 2, "disagree": 1}, "on_each_pair's_order": {"agree": 2, "disagree": 0, "too_close_to_tell": 1}}, "HSE06-D3(BJ) against r²SCAN+rVV10": {"on_each_member's_sign": {"agree": 3, "disagree": 0}, "on_each_pair's_order": {"agree": 2, "disagree": 0, "too_close_to_tell": 1}, "mean_difference": -0.07, "mean_absolute_difference_as_percent_of_the_mean_size": 11.4, "mean_absolute_difference_in_changes_between_members_as_percent_of_their_mean_size": 21.7}, "rev-vdW-DF2 against r²SCAN+rVV10": {"on_each_member's_sign": {"agree": 3, "disagree": 0}, "on_each_pair's_order": {"agree": 2, "disagree": 0, "too_close_to_tell": 1}, "mean_difference": 0.15, "mean_absolute_difference_as_percent_of_the_mean_size": 24.5, "mean_absolute_difference_in_changes_between_members_as_percent_of_their_mean_size": 21.7}, "RPBE against r²SCAN+rVV10": {"on_each_member's_sign": {"agree": 2, "disagree": 1}, "on_each_pair's_order": {"agree": 2, "disagree": 0, "too_close_to_tell": 1}, "mean_difference": 0.553, "mean_absolute_difference_as_percent_of_the_mean_size": 90.2, "mean_absolute_difference_in_changes_between_members_as_percent_of_their_mean_size": 34.8}}}, {"quantity": "the adsorption energy, in eV", "methods_and_checks": ["Plane-wave PAW DFT on slabs in the DFT code, with no zero-point terms. A learned potential proposed the structures, r²SCAN+rVV10 converged them, and any other method is a single point on those. This sort of step missed our check against measurements. Against 3 measured activation energies of hydrides' and HCl's sticking on Si(001) and Ge(001), with zero-point terms added and the lowest of our mechanisms for each, r²SCAN+rVV10 was off by 0.33 eV on average (98% of their mean size), and too low in each. On the same structures the error was 0.26 eV (77%) in HSE06-D3(BJ), 0.21 eV (62%) in rev-vdW-DF2, 0.19 eV (57%) in RPBE. An apparent activation energy of sticking is only a rough measure of the saddle's energy from the gas. RPBE has no dispersion term, so can put a state that dispersion binds, as it does a large adsorbed molecule, far too high. The methods' agreement is therefore also counted without it."], "members": [{"member": "at the two atoms of one dimer (bare Ge and bare Ge)", "r²SCAN+rVV10": -0.7, "HSE06-D3(BJ)": -0.84, "rev-vdW-DF2": -0.64, "RPBE": -0.1}, {"member": "at the two atoms of one dimer (bare Si and bare Ge)", "note": "Its own record lists a doubt.", "r²SCAN+rVV10": -0.74, "HSE06-D3(BJ)": -0.82, "rev-vdW-DF2": -0.63, "RPBE": -0.23}, {"member": "at the two atoms of one dimer (bare Si and bare Si)", "note": "Its own record lists a doubt.", "r²SCAN+rVV10": -0.74, "HSE06-D3(BJ)": -0.89, "rev-vdW-DF2": -0.67, "RPBE": -0.08}], "agreement": {"margin": 0.03, "all methods but RPBE": {"on_each_member's_sign": {"agree": 3, "disagree": 0}, "on_each_pair's_order": {"agree": 0, "disagree": 0, "too_close_to_tell": 3}}, "all methods": {"on_each_member's_sign": {"agree": 3, "disagree": 0}, "on_each_pair's_order": {"agree": 0, "disagree": 1, "too_close_to_tell": 2}}, "HSE06-D3(BJ) against r²SCAN+rVV10": {"on_each_member's_sign": {"agree": 3, "disagree": 0}, "on_each_pair's_order": {"agree": 1, "disagree": 0, "too_close_to_tell": 2}, "mean_difference": -0.123, "mean_absolute_difference_as_percent_of_the_mean_size": 17.0, "mean_absolute_difference_in_changes_between_members_as_percent_of_their_mean_size": null}, "rev-vdW-DF2 against r²SCAN+rVV10": {"on_each_member's_sign": {"agree": 3, "disagree": 0}, "on_each_pair's_order": {"agree": 0, "disagree": 0, "too_close_to_tell": 3}, "mean_difference": 0.08, "mean_absolute_difference_as_percent_of_the_mean_size": 11.0, "mean_absolute_difference_in_changes_between_members_as_percent_of_their_mean_size": null}, "RPBE against r²SCAN+rVV10": {"on_each_member's_sign": {"agree": 3, "disagree": 0}, "on_each_pair's_order": {"agree": 1, "disagree": 0, "too_close_to_tell": 2}, "mean_difference": 0.59, "mean_absolute_difference_as_percent_of_the_mean_size": 81.2, "mean_absolute_difference_in_changes_between_members_as_percent_of_their_mean_size": null}}}, {"quantity": "the reaction energy, in eV", "methods_and_checks": ["Plane-wave PAW DFT on slabs in the DFT code, with no zero-point terms. A learned potential proposed the structures, r²SCAN+rVV10 converged them, and any other method is a single point on those. This sort of step missed our check against measurements. Against 3 measured activation energies of hydrides' and HCl's sticking on Si(001) and Ge(001), with zero-point terms added and the lowest of our mechanisms for each, r²SCAN+rVV10 was off by 0.33 eV on average (98% of their mean size), and too low in each. On the same structures the error was 0.26 eV (77%) in HSE06-D3(BJ), 0.21 eV (62%) in rev-vdW-DF2, 0.19 eV (57%) in RPBE. An apparent activation energy of sticking is only a rough measure of the saddle's energy from the gas. RPBE has no dispersion term, so can put a state that dispersion binds, as it does a large adsorbed molecule, far too high. The methods' agreement is therefore also counted without it."], "members": [{"member": "at the two atoms of one dimer (bare Ge and bare Ge)", "r²SCAN+rVV10": -2.02, "HSE06-D3(BJ)": -2.12, "rev-vdW-DF2": -1.7, "RPBE": -1.24}, {"member": "at the two atoms of one dimer (bare Si and bare Ge)", "note": "Its own record lists a doubt.", "r²SCAN+rVV10": -2.31, "HSE06-D3(BJ)": -2.4, "rev-vdW-DF2": -2.02, "RPBE": -1.6}, {"member": "at the two atoms of one dimer (bare Si and bare Si)", "note": "Its own record lists a doubt.", "r²SCAN+rVV10": -2.6, "HSE06-D3(BJ)": -2.69, "rev-vdW-DF2": -2.36, "RPBE": -1.92}], "agreement": {"margin": 0.03, "all methods but RPBE": {"on_each_member's_sign": {"agree": 3, "disagree": 0}, "on_each_pair's_order": {"agree": 3, "disagree": 0}}, "all methods": {"on_each_member's_sign": {"agree": 3, "disagree": 0}, "on_each_pair's_order": {"agree": 3, "disagree": 0}}, "HSE06-D3(BJ) against r²SCAN+rVV10": {"on_each_member's_sign": {"agree": 3, "disagree": 0}, "on_each_pair's_order": {"agree": 3, "disagree": 0}, "mean_difference": -0.0933, "mean_absolute_difference_as_percent_of_the_mean_size": 4.0, "mean_absolute_difference_in_changes_between_members_as_percent_of_their_mean_size": 1.7}, "rev-vdW-DF2 against r²SCAN+rVV10": {"on_each_member's_sign": {"agree": 3, "disagree": 0}, "on_each_pair's_order": {"agree": 3, "disagree": 0}, "mean_difference": 0.283, "mean_absolute_difference_as_percent_of_the_mean_size": 12.3, "mean_absolute_difference_in_changes_between_members_as_percent_of_their_mean_size": 13.8}, "RPBE against r²SCAN+rVV10": {"on_each_member's_sign": {"agree": 3, "disagree": 0}, "on_each_pair's_order": {"agree": 3, "disagree": 0}, "mean_difference": 0.723, "mean_absolute_difference_as_percent_of_the_mean_size": 31.3, "mean_absolute_difference_in_changes_between_members_as_percent_of_their_mean_size": 17.2}}}]}